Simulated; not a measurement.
{"subject": "Segregation of O to the coincidence interface of Rh(111) with N-terminated TiN(111)", "series": ["Guests at the coincidence interface of Rh(111) with N-terminated TiN(111), in which the guest changes", "O at the interfaces of Rh (fcc), in which the other material or the faces that meet changes"], "method": "Plane-wave PAW r²SCAN, at a cutoff of 540 eV, with no spin–orbit coupling, zero-point energy or entropy. The periodic cell has 187 sites and one guest for every 1.00 nm² of the interface, 10.7 Å from its images. Its size is fixed, and its second interface, whose atoms are held, is 12.7 Å away across the Rh. The learned potential PET-MAD proposed forms at the interface from 84 starts. r²SCAN relaxed 8 of those forms, mostly the likeliest to be lowest. The perfect crystal, in a cell of 108 sites, was searched likewise. The starts had the guest both on sites and in holes, and an atom that it replaces goes to the perfect crystal. A guest beside a vacancy wasn't tried, and a large one may lie lower there. Nor was it tried on the sites of the TiN or inside that, where it may lie lower. Relaxations ran to 0.015 eV/Å, looser than the program's default, on 4 k-points with a Gaussian smearing of 0.25 eV. Each energy is a single point on 25 k-points, at a smearing of 0.15 eV, with a search for lower electronic states, extrapolated to no smearing. In those the program solves a few k-points and interpolates to the rest, which isn't its default, and the search's trials take a coarser mesh. The other cells' meshes are about as dense. The other methods are such single points on r²SCAN's lowest structures, scaled to their own volume of Rh: PBEsol (510 eV, lengths × 0.9943) and RPBE (510 eV, lengths × 1.0142). Neighbours are an element's atoms up to 1.25 times as far as its nearest. A segregation energy is a form's energy less that of the guest's lowest form in the perfect crystal, so a negative one means that the interface binds it. Whether the guest would dissolve or precipitate isn't tested.", "known_errors": "In our tests on 6 cases at interfaces, twice the area moved the lowest segregation energy by 0.04 eV on average (8% of the mean size, and at most 0.11 eV), and the change in the work of separation by 0.07 eV on average (8% of the mean size, and at most 0.18 eV). Harder searches on other potentials found a form over 0.05 eV lower, in the bulk or at the interface, in none of 20 random cases, and on the faces in 4 of 20. None of those tests had a compound wire or SiO2. ", "lab_check": "Too few measurements could be compared to pass or fail our segregation energies at interfaces. Against the only one, a loosely measured enthalpy at Al's interface with Al₂O₃, r²SCAN bound the guest too weakly, by 57% of the measured size.", "clean_interface": {"method": "r²SCAN", "surface_cells_of_wire_and_partner": [16, 13], "angle_between_their_shortest_lattice_vectors_deg": 13.9, "wire_strain_percent": 0, "partner_principal_strains_percent": [-0.4, -0.4], "wire_thickness_A": 12.7, "partner_thickness_A": 8.9, "wire_atoms_in_a_full_layer": 16, "wire_atoms_added_at_the_interface": 0, "wires_outer_layers": [{"atoms": 16, "spacing_from_the_partners_first_layer_A": 1.83}], "pairs_across_the_interface": {"Rh-N": {"shortest_A": 1.98, "within_2.56_A": {"pairs_per_nm2": 19.0, "mean_A": 2.12}}, "Rh-Ti": {"shortest_A": 2.86, "within_3.62_A": {"pairs_per_nm2": 33.0, "mean_A": 3.22}}}, "work_of_separation_J_m2": 2.13, "work_of_parting_one_layer_within_the_wire_J_m2": 4.41, "found_by": "learned potentials' searches over translations and the number of the wire's atoms, with the lowest forms relaxed in r²SCAN. The orientation and termination were chosen, and the interface was kept sharp."}, "in_the_perfect_crystal": [{"form": "interstitial", "r²SCAN": {"nearest_site_of_the_clean_cell_A": 1.64, "guest_to_neighbours_A": {"Rh": [1.91, 1.91, 1.91, 1.91]}, "guest_Voronoi_volume_A3": 10.2, "largest_move_of_the_host_A": 0.26, "guest_Bader_charge_e": -0.87}}, {"form": "in place of Rh", "r²SCAN": {"site_without_the_guest": {"neighbours": "12 Rh at a mean 2.69 Å", "Voronoi_volume_A3": 13.7}, "guest_off_that_site_A": 1.05, "guest_to_neighbours_A": {"Rh": [1.97, 1.97, 1.97]}, "guest_Voronoi_volume_A3": 12.9, "largest_move_of_the_host_A": 0.07, "guest_Bader_charge_e": -0.8, "above_the_lowest_eV": 0.29}}], "at_the_interface": [{"form": "in place of Rh, 1.9 Å from the plane", "such_places_per_nm2": 3.0, "r²SCAN": {"site_without_the_guest": {"neighbours": "1 N at a mean 2.14 Å and 9 Rh at a mean 2.68 Å", "Voronoi_volume_A3": 13.0}, "guest_off_that_site_A": 1.02, "guest_to_neighbours_A": {"Rh": [1.97, 1.98, 1.98]}, "guest_Voronoi_volume_A3": 12.6, "largest_move_of_the_host_A": 0.17, "guest_Bader_charge_e": -0.81, "segregation_energy_eV": -1.21}}, {"form": "in place of Rh, 1.9 Å from the plane", "such_places_per_nm2": 3.0, "r²SCAN": {"site_without_the_guest": {"neighbours": "1 N at a mean 2.13 Å, 9 Rh at a mean 2.69 Å and 1 Ti at a mean 2.86 Å", "Voronoi_volume_A3": 12.9}, "guest_off_that_site_A": 1.01, "guest_to_neighbours_A": {"Rh": [1.98, 1.98, 1.99]}, "guest_Voronoi_volume_A3": 12.6, "largest_move_of_the_host_A": 0.13, "guest_Bader_charge_e": -0.82, "segregation_energy_eV": -0.89}}, {"form": "in place of Rh, 1.2 Å from the plane (the tightest site)", "such_places_per_nm2": 3.0, "r²SCAN": {"site_without_the_guest": {"neighbours": "2 N at a mean 2.25 Å, 9 Rh at a mean 2.70 Å and 1 Ti at a mean 2.87 Å", "Voronoi_volume_A3": 12.8}, "guest_off_that_site_A": 0.97, "guest_to_neighbours_A": {"Rh": [1.99, 2.02, 2.03], "N": [2.65, 2.88, 2.89]}, "guest_Voronoi_volume_A3": 12.2, "largest_move_of_the_host_A": 0.28, "guest_Bader_charge_e": -0.81, "segregation_energy_eV": -0.82}}, {"form": "in place of Rh, 1.2 Å from the plane", "such_places_per_nm2": 3.0, "r²SCAN": {"site_without_the_guest": {"neighbours": "1 N at a mean 2.00 Å and 9 Rh at a mean 2.68 Å", "Voronoi_volume_A3": 13.0}, "guest_off_that_site_A": 1.18, "guest_to_neighbours_A": {"Rh": [1.96, 1.97, 1.99], "N": [2.67, 2.82, 2.94]}, "guest_Voronoi_volume_A3": 12.3, "largest_move_of_the_host_A": 0.69, "guest_Bader_charge_e": -0.8, "segregation_energy_eV": -0.59}}, {"form": "in place of Rh, 1.3 Å from the plane", "such_places_per_nm2": 3.0, "r²SCAN": {"site_without_the_guest": {"neighbours": "1 N at a mean 2.00 Å and 9 Rh at a mean 2.69 Å", "Voronoi_volume_A3": 13.1}, "guest_off_that_site_A": 1.18, "guest_to_neighbours_A": {"Rh": [1.96, 1.97, 2.01], "N": [2.63, 2.86, 3.06]}, "guest_Voronoi_volume_A3": 12.3, "largest_move_of_the_host_A": 0.5, "guest_Bader_charge_e": -0.8, "segregation_energy_eV": -0.51}}, {"form": "interstitial, 1.4 Å from the plane", "such_places_per_nm2": 3.0, "r²SCAN": {"nearest_site_of_the_clean_cell_A": 1.63, "guest_to_neighbours_A": {"Rh": [1.91, 1.92, 1.93, 1.95]}, "guest_Voronoi_volume_A3": 10.1, "largest_move_of_the_host_A": 0.29, "guest_Bader_charge_e": -0.86, "segregation_energy_eV": -0.22}}, {"form": "in place of Rh, 2.7 Å from the plane (the roomiest site)", "such_places_per_nm2": 3.0, "r²SCAN": {"site_without_the_guest": {"neighbours": "12 Rh at a mean 2.69 Å", "Voronoi_volume_A3": 13.8}, "guest_off_that_site_A": 1.08, "guest_to_neighbours_A": {"Rh": [1.96, 1.97, 1.98]}, "guest_Voronoi_volume_A3": 13.1, "largest_move_of_the_host_A": 0.12, "guest_Bader_charge_e": -0.82, "segregation_energy_eV": -0.14}}], "lowest_form": {"segregation_energy_eV": {"r²SCAN": -1.21, "PBEsol": -1.27, "RPBE": -1.31}, "agreement": "The methods agree on the sign. In r²SCAN, PBEsol and RPBE the interface binds the guest. They span 0.10 eV, or 8% of the largest."}, "cohesion": {"method": "The cell is parted between its two materials by 13 Å of vacuum, with a dipole correction, and relaxed. The change in the work of separation is the guest's energy on the faces less that in its lowest form at the interface (Rice and Wang's measure), so a positive one strengthens it and a negative one embrittles it. This is ideal brittle parting, with no plasticity, and it matters only as far as the guest gathers there. r²SCAN relaxed 6 forms on the faces, all but one from the potential. The two materials stay joined at the cell's second interface.", "lab_check": "This sort missed its lab check, of the sign of a guest's effect on adhesion. With the guest in the lowest form that counted on either face, r²SCAN (in some cases r²SCAN+rVV10) had the right sign in 12 of 13 cases where it lowers a measured adhesion, and in 6 of 11 where it raises one (3 of 11 before we found values on oxides' faces unsound, and stopped counting them). With the guest kept on the wire's face those were 9 of 13 and 9 of 11. Most of the measurements are loose, and a bare face can be far more reactive than a real one.", "doubts": ["Some of these results are doubtful; see the notes after them."], "with_the_guest_on_the_face_of_the_wire": {"form": "added, 1.3 Å beyond the outermost plane of the face of Rh", "r²SCAN": {"guest_to_neighbours_A": {"Rh": [1.98, 1.98, 1.98]}, "largest_move_of_the_host_A": 0.1, "guest_Bader_charge_e": -0.79, "change_in_work_function_eV": 0.13, "segregation_energy_eV": -3.24}, "change_in_work_of_separation_eV_per_guest": {"r²SCAN": -2.02, "PBEsol": -2.31, "RPBE": -1.95}, "at_this_coverage": {"r²SCAN": {"J_m2": -0.32, "percent_of_the_clean_work": -15.2}}, "agreement": "The methods agree on the sign. In r²SCAN, PBEsol and RPBE it lowers the work of separation of the interface. They span 0.36 eV, or 16% of the largest."}, "with_the_guest_on_the_face_of_the_other_material": {"form": "added, on an atom of Ti that has come out through the N layer of the face of TiN", "r²SCAN": {"guest_to_neighbours_A": {"Ti": [1.61]}, "largest_move_of_the_host_A": 1.78, "guest_Bader_charge_e": -0.86, "change_in_work_function_eV": 0.82, "segregation_energy_eV": -1.85}, "change_in_work_of_separation_eV_per_guest": {"r²SCAN": -0.63, "PBEsol": -0.21, "RPBE": -1.04}, "at_this_coverage": {"r²SCAN": {"J_m2": -0.1, "percent_of_the_clean_work": -4.7}}, "agreement": "The methods agree on the sign. In r²SCAN, PBEsol and RPBE it lowers the work of this parting, which isn't the easiest. They span 0.83 eV, or 80% of the largest."}, "notes_on_the_results": {"doubts": ["In r²SCAN, on the faces, the cell without the guest is magnetic, which may be an artefact."]}}, "structure": {"about": "The lowest form at the interface, relaxed in r²SCAN, in Å, from the guest outwards. The interface is normal to z.", "cell": [[10.749, 0.0, 0.0], [-5.375, 9.309, 0.0], [-5.375, 3.103, 21.653]], "atoms": "O 0.00 0.00 0.00; Rh 1.42 0.80 -1.12; Rh -0.05 -1.60 -1.15; Rh -1.41 0.85 -1.09; Rh 1.28 -2.30 1.00; Rh -2.62 0.08 1.14; Rh 1.42 2.27 1.03; Rh 2.74 -0.03 1.10; Rh -1.46 -2.38 1.03; Rh -1.28 2.47 1.07; N -1.39 0.39 2.80; Rh 2.69 -1.55 -1.16; Rh -2.74 -1.53 -1.14; Rh 0.03 3.16 -1.13; N 1.58 1.11 2.76; N 0.76 -1.76 2.86; Rh 1.33 -0.75 -3.36; Rh -1.36 -0.75 -3.36; Rh -0.02 1.57 -3.35; Ti -0.12 1.57 3.69; Ti -0.89 -1.26 3.76; Rh 1.33 -3.85 -1.18; Rh -4.02 0.81 -1.16; Rh -1.36 -3.87 -1.19; Rh 2.71 3.10 -1.18; Rh 4.06 0.78 -1.17; Rh -2.68 3.16 -1.18; Ti 1.98 -0.53 3.80; N -2.15 -2.46 2.90; N -0.53 3.31 2.80; Rh -0.02 -3.08 -3.36; Rh 2.67 1.57 -3.36; Rh -2.70 1.57 -3.34; N 3.63 -1.05 2.77; Rh 4.02 -2.27 1.03; Rh -3.95 2.40 0.99; Rh 0.05 4.67 1.08; Rh -4.07 -2.35 1.04; Ti -3.01 0.84 3.85; N -4.24 -0.33 2.81; N 0.32 -0.07 5.12; N -3.45 2.52 2.93; Ti 2.77 2.35 3.78; Ti 1.18 -3.41 3.83; Rh 2.67 -3.08 -3.36; Rh 4.01 -0.75 -3.35; Rh -2.71 -3.07 -3.36; Rh -4.04 -0.75 -3.35; Rh 1.32 3.90 -3.34; Rh -1.35 3.90 -3.36; Rh -5.27 0.02 1.03; N 2.39 4.04 2.91; Rh -0.03 0.02 -5.54; Rh -2.69 4.76 1.01; N 2.82 -3.92 2.91; Rh 4.04 -3.84 -1.16; Rh 5.37 -1.53 -1.18; Ti -2.19 3.71 3.81; Ti -3.82 -2.00 3.86; N -1.74 2.06 5.14; N -2.58 -0.79 5.17; N 1.15 2.78 5.13; Ti 0.71 4.48 3.86; N -0.50 -2.93 5.19; N 3.22 0.62 5.16; N 2.40 -2.22 5.17; Rh 1.31 -2.31 -5.55; Rh 2.66 0.02 -5.55; Rh 1.32 2.36 -5.54; Rh -1.37 -2.31 -5.56; Rh -1.38 2.35 -5.54; Rh -2.72 0.03 -5.55; Ti 4.04 -2.69 3.85; Rh -5.37 3.13 -1.19; Ti -1.31 0.40 6.34; Rh -5.39 1.57 -3.37; Rh -4.04 3.90 -3.37; Ti 1.56 1.13 6.34; Ti 0.77 -1.73 6.36; Ti -5.88 0.16 3.84; Rh 5.36 -3.08 -3.35; Ti -5.08 3.02 3.84; Rh -6.63 2.29 1.00; N -4.65 1.34 5.19; N 5.71 -3.18 2.78; Ti -0.49 3.25 6.35; Ti -2.15 -2.44 6.37; N -3.40 -3.65 5.18; N -6.31 1.84 2.92; Rh -5.38 4.67 0.97; N -0.91 4.94 5.17; Rh 4.00 -2.30 -5.56; Rh -0.03 -4.64 -5.57; Rh 4.01 2.36 -5.57; Rh -4.07 2.36 -5.56; Ti 3.64 -1.05 6.39; N 5.29 -1.51 5.17; Ti -3.39 2.52 6.37; Ti -4.24 -0.33 6.40; N -3.80 4.22 5.20; Rh 2.65 -4.63 -5.56; Rh 5.34 0.03 -5.56; N -0.90 -1.26 7.56; N -0.08 1.59 7.57; N -5.46 4.70 2.95; Rh 6.72 -3.86 -1.16; N 1.98 -0.55 7.57; Rh 1.30 0.81 -7.73; Rh -0.01 -1.52 -7.73; Rh -1.38 0.80 -7.73; N -2.96 0.87 7.58; Rh -0.05 3.13 -7.73; Rh 2.67 -1.52 -7.75; Rh -2.72 -1.51 -7.75; N 1.17 -3.42 7.54; Rh -6.74 3.90 -3.37; N -2.14 3.73 7.56; Ti -2.54 5.40 6.37; N -3.80 -1.99 7.61; Rh 3.97 0.81 -7.75; Rh -1.39 -3.81 -7.76; Rh 2.61 3.16 -7.73; Rh 1.33 -3.87 -7.76; Rh -2.75 3.09 -7.73; Rh -4.09 0.78 -7.75; N 0.75 4.44 7.58; Ti 0.34 -0.09 8.89; Rh 5.35 -4.62 -5.55; Rh 6.69 -2.30 -5.56; N 4.06 -2.70 7.61; Ti 5.71 -3.17 6.40; Ti -6.31 1.82 6.37; N -6.71 3.50 5.20; Ti -2.54 -0.76 8.90; Ti -1.71 2.07 8.89; Rh -8.05 4.58 1.01; Ti -0.45 -2.94 8.90; Ti 1.18 2.77 8.89; Ti 3.20 0.62 8.90; Rh 5.33 -1.52 -7.73; Rh 3.98 -3.87 -7.75; Ti 2.43 -2.28 8.94; N -5.04 3.02 7.55; N -5.87 0.15 7.61; Ti -5.45 4.70 6.37; Ti -7.11 5.20 3.84; Rh -5.46 3.11 -7.76; Rh -0.07 1.58 -9.89; N 0.78 -1.76 9.83; Rh -1.32 -0.77 -9.91; Rh 1.37 -0.71 -9.92; N -1.30 0.39 9.96; N 1.58 1.12 9.96; Ti -4.66 1.36 8.94; Ti -0.86 4.89 8.90; N -2.08 -2.44 9.83; Rh 0.05 -3.08 -9.92; Rh 2.60 1.68 -9.91; Rh -2.77 1.49 -9.92; N -0.48 3.25 9.96; Ti -3.79 4.18 8.90; N 3.60 -1.05 9.95; Ti -5.44 -1.52 9.04; N -3.39 2.52 9.83; Rh 4.01 -0.69 -9.94; Rh 2.63 -3.14 -9.99; N -4.18 -0.28 9.95; Rh 8.03 -4.62 -5.55; Rh 6.66 -3.82 -7.75; N -7.95 2.30 7.56; Ti -8.37 3.99 6.37; Rh 5.25 1.61 -9.99; Rh 1.22 -5.50 -9.92; N -2.54 5.34 9.83; N -7.11 5.17 7.55; Rh 5.24 -3.06 -9.94; Ti -6.71 3.51 8.90; N -6.33 1.85 9.83; Rh 3.89 -5.46 -9.91; Rh 6.68 -0.81 -9.94; N -5.44 4.69 9.78; Rh 6.58 -5.34 -9.92; Rh 8.05 -3.03 -9.99; N -8.34 3.99 9.83; Ti -8.71 5.68 8.94; Rh 9.29 -5.30 -9.92; N -10.37 6.08 9.95"}, "run_times": ["relaxations with the learned potential PET-MAD, which propose the guest's sites, 4 runs (108 to 187 atoms): 64 to 678 s each on 16 vCPUs (AMD EPYC).", "r²SCAN relaxation, 4 runs (108 to 109 atoms): 141 to 276 s each on 8 vCPUs (AMD EPYC).", "r²SCAN single point, with a search for lower electronic states, in the DFT code, 3 runs (108 to 188 atoms): 40 to 85 s each on one H100.", "r²SCAN single point, with a search for lower electronic states, in the DFT code, 13 runs (108 to 188 atoms): 40 to 182 s each on one H200.", "PBEsol stresses of the perfect crystal, for its lattice, in the DFT code (1 atoms): 6 s on 16 vCPUs (AMD EPYC).", "PBEsol single point, with a search for lower electronic states, in the DFT code, 7 runs (108 to 188 atoms): 24 to 77 s each on one H200.", "RPBE stresses of the perfect crystal, for its lattice, in the DFT code (1 atoms): 5 s on 16 vCPUs (AMD EPYC).", "RPBE single point, with a search for lower electronic states, in the DFT code, 6 runs (109 to 188 atoms): 27 to 83 s each on one H200.", "RPBE single point, with a search for lower electronic states, in the DFT code, 2 runs (108 to 188 atoms): 22 to 43 s each on one H100.", "r²SCAN relaxation, 14 runs (187 to 188 atoms): 341 to 710 s each on 16 vCPUs (AMD EPYC, Intel Xeon).", "r²SCAN single point, with a search for lower electronic states, in the DFT code, in which at least one calculation stopped for want of memory (187 atoms): 1,880 s on 16 vCPUs (AMD EPYC).", "r²SCAN relaxation, 6 runs (187 to 188 atoms): 13 to 29 s each on one H200.", "r²SCAN relaxation (188 atoms): 31 s on one H100.", "PBEsol single point, with a search for lower electronic states, in the DFT code (188 atoms): 40 s on one H100."]}